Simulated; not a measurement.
{"formula": "Ba2InTaO6", "space_group": "Fm-3m", "property": "point defect", "of": {"defect": "In on Ta's site"}, "method": {"name": "r²SCAN supercell at one k-point, searched from several starting structures in PBEsol, corrected for its size, and set against HSE06's band edges", "program": "VASP 6.6.1, with our DFT code for the band edges and the permittivity, and pydefect 0.10.1 for the correction"}, "notes": ["The remaining notes are on the crystal's structure and ground state.", "In a wide-gap oxide of Ti, V, Nb, Ta, Mo or W, the gap in r²SCAN is typically 0 to 15% below the measured edge of absorption, by our tests."], "caution": "Some of these results are doubtful; see the notes after them.", "values": {"host_band_gap_eV": 5.88, "stable_charges": [0, -2], "further_charges_may_be_stable": true, "transition_levels": [{"charges": "0/-2", "above_valence_band_eV": 0.72, "below_conduction_band_eV": 5.16}], "formation_energy_with_fermi_level_at_valence_band_top_eV": {"+1": 2.99, "0": 2.99, "-1": 4.06, "-2": 4.43}, "formation_energy_with_fermi_level_in_mid_gap_eV": -1.45, "growth_for_these_energies": {"favours_the_defect": "most", "chemical_potentials_from_elements_at_0_K_eV": {"In": -3.07, "Ta": -10.84}, "in_equilibrium_with": ["O₂ gas at 1000 K and 1 bar", "solid Ba₄InTaO₈ (structure by analogy)", "solid BaIn₂O₄ from OQMD"]}, "opposite_growth": {"chemical_potentials_from_elements_at_0_K_eV": {"In": 0.0, "Ta": -3.37}, "in_equilibrium_with": ["elemental In", "solid Ba₅Ta₄O₁₅ from the Materials Project"], "adds_to_formation_energy_eV": 4.39}, "capture_of_a_carrier": {"charge_before": 0, "captures": "electron", "zero_phonon_line_eV": 4.8, "relaxation_energy_eV": 3.85, "mean_phonon_energy_meV": 64, "huang_rhys_factor": 60.3, "classical_barrier_to_nonradiative_capture_eV": 0.06, "emission_peak_if_radiative_eV": null, "emission_width_at_300_K_eV": null}}, "structure": {"cell": {"a": 8.305}, "sites": [["Ba", "8c", 0.25, 0.25, 0.25], ["In", "4a", 0, 0, 0], ["Ta", "4b", 0.5, 0.5, 0.5], ["O", "24e", 0.2604, 0, 0]], "relaxed_in": "r²SCAN", "starting_structure": "a calculated one from the Materials Project"}, "ground_state": {"method": "r²SCAN", "program": "our DFT code", "energy_above_hull_meV_per_atom": 0, "magnetic_order": "none"}, "notes_on_the_results": {"notes": ["Charges from +2 to −2 were calculated, in a supercell of 60 atoms whose images lie 10.2 Å apart. There, at one mean-value k-point, away from Γ, VASP relaxed 17 defect structures with PBEsol, and then, with r²SCAN, the best at each charge that the defect held. A relaxation stops, often at its first step in the second functional, once it is predicted to gain under 4 meV more in the first or 8 meV in the second, and that gain is counted. One that runs out of steps may have up to 50 meV left. The size correction (after Kumagai and Oba) uses a static permittivity of 26.", "Aligned by the mean electrostatic potential, HSE06's valence-band top lies 0.76 eV below r²SCAN's, and its conduction-band bottom 0.33 eV above r²SCAN's, whose gap is 4.79 eV with the supercell's settings. These values leave out spin–orbit coupling, which narrows the ground state's gap by 0.05 eV. Unless it is said below, a deep level stays put while those edges move, so its depth changes by that edge's shift.", "The level (0/−2) takes more than one electron at once (negative U), and there the charge −1 lies 0.35 eV higher. No positive state was found to be stable in the gap (though the crossing (+1/0) lies only 0.01 eV inside the valence band).", "At a charge of −2, it has 6 O at 2.12 Å, where Ta had 6 O at 1.99 Å. At a charge of 0, it has 6 O at 2.03 to 2.18 Å, where Ta had 6 O at 1.99 Å, and 2 O atoms have moved 0.7 to 0.8 Å off their sites, and two O have formed a bond of 1.58 Å.", "At a charge of 0 the defect can capture an electron from the conduction-band bottom, which frees 4.80 eV. The atoms then move, by 7.4 amu^½ Å in mass-weighted distance, and give 3.85 eV to phonons, so the emission peaks at 0.95 eV. Of that relaxation, 0.34 eV is the correction for the cell's size, mostly for the ions' polarisation beyond it. The motion and its forces are only those within the cell. By the forces that set off that motion, the phonons' mean energy is 64 meV, and so the Huang–Rhys factor is 60. That makes the band 1.17 eV wide at half its height in the cold, and 1.27 eV at 300 K. The two states' parabolas cross 0.06 eV up, which is the classical barrier to capture without light. Any error in HSE06's gap passes into these energies. This capture is at the level (0/−1), 1.08 eV above the valence-band top and 4.80 eV below the conduction-band bottom. That isn't among the levels above, since the state at a charge of −1 misses being stable by 0.35 eV where it comes nearest. In that state, with one unpaired electron and 36% of the atoms' spin on three O, it has 6 O at 2.11 Å, where Ta had 6 O at 1.99 Å. Stiff modes rule the phonons' mean energy, so the Huang–Rhys factor is a lower bound. By these energies so much of what the capture frees goes to phonons that it would hardly give light, so its peak and width are only for information. The electron is taken from its band's edge, though by this method it first traps itself in this crystal, by 0.62 eV, which would lower the zero-phonon line by as much. In our tests in GaN, this method's emission peaks were 0.15 to 0.9 eV too low.", "Not every starting structure settled in the search for a distortion that traps a hole at a charge of −2, so a lower state at a charge of −1 may have been missed.", "These further numbers aren't settled. At a charge of −1 the search for a trapped hole found one that is bound by 1.09 eV, but without the hole that structure relaxes in PBEsol to 0.14 eV below the counted one at −2. The distortion that traps the hole costs 0.91 eV, so that its light would peak at 3.88 eV.", "O₂ is taken as no richer than at 1000 K and 1 bar, and all else is at 0 K. With the Fermi level less than 3.66 eV below the conduction-band bottom its energy is below zero, so it would form until it had pushed the Fermi level back.", "At a charge of +1, where it isn't stable, the last carriers may be the band's own, which only so small a cell holds near the defect. No charge more negative than −2 was calculated, so any level at which this In takes electrons into its own s shell is missing. This In has no valence electron left to give once the defect's charge is −2, so at 0 the further holes are on the host's atoms. Only the nearest neighbours are listed, so longer bonds may be left out. In such a compound of Ta, HSE06's gap may be too wide as well as too narrow, and the levels' depths err with it. The edges' error also passes into the formation energies of charged states, and of those with a shallow or localised carrier."], "on_the_method": {"known_error": "This sort of defect wasn't checked systematically, but donors' levels deeper than 0.1 eV were 0.4 eV from measured ones on average, and anion vacancies' 0.6 eV; formation energies were 0.5 eV off for Schottky and Frenkel pairs, nearly all in halides, and a like calculation of neutral oxygen vacancies was 0.8 eV off."}}, "run_times": {"this_property": ["Our DFT code, HSE06 single point with band energies (10 atoms, 4×4×4 k-mesh, bands at 1 k-point): 33 s on 16 vCPUs (Intel Xeon).", "Our DFT code, r²SCAN single point with band energies (10 atoms, 5×5×5 k-mesh, bands at 4 k-points): 6 s on 4 vCPUs (Intel Xeon).", "Our DFT code, r²SCAN DFPT Γ-point phonons, permittivity and Born charges with their ground state (10 atoms, 4×4×4 k-mesh, further k-points of its own for the field's response): 30 s on 4 vCPUs (AMD EPYC).", "pydefect, finite-size charge corrections, 23 runs: 2 to 4 s each on 4 vCPUs, summing to 53 s.", "Its runs, timed or not, include those on the perfect crystal, and any on an element, but not those behind its hull of competing phases."]}}